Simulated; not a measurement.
{"formula": "La", "space_group": "P6_3/mmc", "property": "relaxed structure and ground state", "method": {"name": "revPBE+D3", "program": "dft", "in_general": "The crystal is relaxed with density functional theory in a plane-wave PAW code, using revPBE+D3, with spin. That is revPBE, a GGA functional, with the D3(BJ) correction for dispersion forces. DFT starts from a learned potential's guess (PET-MAD or PET-OMat) where that lies near the starting structure, and from the starting structure too where the guess goes far. A few collinear magnetic orders are tried wherever a moment survives, and the relaxation keeps the starting symmetry unless such an order lowers it. All this is at 0 K, for perfectly ordered crystals, without zero-point energy, spin–orbit coupling or a Hubbard U."}, "notes": ["Formation energy: 0.000 eV per atom, from double hcp La (space group P6_3/mmc)."], "structure": {"cell": {"a": 3.645, "c": 11.681}, "sites": [["La", "2a", 0, 0, 0], ["La", "2c", "1/3", "2/3", 0.25]], "relaxed_in": "revPBE+D3", "starting_structure": "a measured one from the Crystallography Open Database", "before_relaxation": {"space_group": "P6_3/mmc", "cell": {"a": 3.77, "c": 12.159}, "sites": [["La", "2a", 0, 0, 0], ["La", "2c", "1/3", "2/3", 0.25]]}}, "values": {"volume_Å3_per_atom": 33.61, "density_g_per_cm3": 6.86, "formation_energy_eV_per_atom": 0.0, "band_gap_eV": 0.0, "magnetic_order": "none"}, "measured": ["Measured at an unlisted temperature: a = 3.770 Å and c = 12.159 Å (Wyckoff, Crystal Structures, volume 1, 1963; COD 9008525). The relaxed volume is 10.2% smaller."], "notes_on_the_results": {"notes": ["Relaxed La: space group P6_3/mmc, 4 atoms in the primitive cell, 33.61 Å³ per atom, 6.86 g/cm³", "Neighbours: La1 has 12 La (6 at 3.60 and 6 at 3.65 Å) [cuboctahedron]. La2 has 12 La (6 at 3.60 and 6 at 3.65 Å) [anticuboctahedron].", "Magnetism: no moments. No lower state came from starting with parallel or opposed spins.", "Band gap (revPBE+D3): none, so it is a metal. The density of states at the Fermi level, averaged over about 0.1 eV, is 1.53 per eV per atom."]}, "run_times": {"this_calculation": ["revPBE+D3 single point, 6 runs: from 1 s (4 atoms, 300 k-points, light settings) to 20 s (8 atoms, 150 k-points, spin-polarised, light settings) on 4 vCPUs (AMD EPYC), summing to 46 s.", "revPBE+D3 relaxation, 2 runs (4 atoms): 9 s (400 k-points, 5 steps) and 21 s (1,944 k-points, 4 steps) on 4 vCPUs (AMD EPYC).", "revPBE+D3 single point with band energies (4 atoms, 484 k-points, bands at 148 k-points): 6 s on 4 vCPUs (AMD EPYC).", "s-dftd3, D3 dispersion energies at several volumes (4 atoms): 1 s on 4 vCPUs (Intel Xeon).", "Together these used 5.5 vCPU-minutes."]}}